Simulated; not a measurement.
{"formula": "YMg4Cu2", "space_group": "Cmmm", "property": "electric field gradients and quadrupole couplings", "method": {"name": "r²SCAN", "program": "dft", "known_error": "In our tests on 74 crystals, 83 quadrupole couplings of various elements lay typically 10% from the measured ones, and within 25% four times in five, though small ones can be far off."}, "notes": ["The gradients are for atoms at rest. Vzz is the tensor's principal value of largest size. A coupling is the size of eQVzz/h, for the isotope's tabulated quadrupole moment Q (Stone, IAEA, INDC(NDS)-0833, 2021). A site's number counts its element's sites in the structure's order."], "caution": "Some of these results are doubtful; see the notes after them.", "structure": {"cell": {"a": 4.159, "b": 16.43, "c": 4.151}, "sites": [["Y", "2a", 0, 0, 0], ["Mg", "4i", 0, 0.3259, 0], ["Mg", "4j", 0, 0.1742, 0.5], ["Cu", "4j", 0, 0.4285, 0.5]], "relaxed_in": "r²SCAN", "starting_structure": "a calculated one from the Alexandria database"}, "values": {"sites": {"Y": {"Vzz_1e21_V_per_m2": 3.88, "asymmetry": 0.08}, "Mg1": {"Vzz_1e21_V_per_m2": 0.68, "asymmetry": 0.19, "isotope": "25Mg", "quadrupole_coupling_size_MHz": 3.25, "highest_NQR_line_MHz": 0.968}, "Mg2": {"Vzz_1e21_V_per_m2": 0.62, "asymmetry": 0.07, "isotope": "25Mg", "quadrupole_coupling_size_MHz": 3.0, "highest_NQR_line_MHz": 0.899}, "Cu": {"Vzz_1e21_V_per_m2": -1.97, "asymmetry": 0.02, "Vzz_axis": "along b (towards a neighbouring Cu)", "isotope": "63Cu", "quadrupole_coupling_size_MHz": 10.5, "highest_NQR_line_MHz": 5.23}}}, "ground_state": {"method": "r²SCAN", "program": "dft", "energy_above_hull_meV_per_atom": 48, "magnetic_order": "none"}, "notes_on_the_results": {"notes": ["By Löwdin's projections, Cu's d orbitals hold 9.80 electrons, and dxy + dx²−y² − (dxz + dyz)/2 − dz² is 0.00, with z along the axis of Vzz. These counts move charge from anions to cations, so they compare only between sites with like neighbours, and to about 0.03 electron. A positive imbalance makes Vzz more positive, but uneven p orbitals, which aren't counted, often outweigh it.", "At Y, Mg1 and Mg2, a coarser mesh of k-points may change the gradient by up to a quarter, or by 0.04 × 10²¹ V/m² where it is small."]}, "run_times": {"this_property": ["r²SCAN single point with electric field gradients, 2 runs (7 atoms): 14 s (2,816 k-points) and 14 s (1,350 k-points) on 16 vCPUs (Intel Xeon).", "r²SCAN single point (7 atoms, 576 k-points): 23 s on 4 vCPUs (Intel Xeon).", "Together these used 9.0 vCPU-minutes."]}}